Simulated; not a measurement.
{"formula": "La2ScZn3Ga4", "space_group": "P-4m2", "property": "orbital make-up of the electronic states", "method": {"name": "r²SCAN, with Löwdin's projections of the states", "program": "our DFT code", "known_error": "In our tests on 61 crystals, our DFT code and VASP agreed within 0.05 eV on a centre and 1 point on a share nine times in ten, but another choice of orbitals often changes a share by 10 to 60% of itself, and typically moves a centre by 0.1 eV, or by 0.3 for an early metal's d and 0.7 for a metal's p."}, "notes": ["Our DFT code projects the states on free atoms' orbitals, made orthogonal by Löwdin's method, and our own script averages over energy, so counts and shares are approximate.", "A shell's centre is the mean energy of the middle 80% of its filled states, over all its element's atoms, and its marks are the means around their 10% and 90% points. Its count includes its share of the bonds, so a formally empty shell has one too.", "In our tests against measurement (in arXiv:1505.05245 and arXiv:2007.11150), r²SCAN put the d states of Zn and Cd 1.6 to 3.2 eV too high.", "Energies are from the Fermi level, and states are counted down to −12 eV, or −17 for La 5d, Sc 3d, Zn 3d, Ga 4s and Ga 4p. A shell may have gaps between its marks, so its centre is a mean and needn't be a level. Weight in a distant band can pull a mark far out, and the centre too.", "Densities of states are of both spins, and are converged to about 5%, except beside narrow peaks and in dips. Those at the Fermi level are averaged over about 0.1 eV, so beside a steep edge they take in its tail.", "The rest of the states lies in shells that aren't named, such as most elements' outer s, or in no orbital, as between the atoms. Most metals' empty p shells aren't projected on, so their neighbours' counts and shares take in part of that weight.", "The d shells of La and Sc are wide enough to take in part of the neighbours' states, so their weight in the filled states and at the Fermi level can be too high.", "The f shell of La is empty in the free atom, so its count is mixed in from other states, and its weight in the filled states and at the Fermi level depends much on the projection."], "structure": {"cell": {"a": 4.335, "c": 11}, "sites": [["La", "2g", 0, 0.5, 0.2625], ["Sc", "1a", 0, 0, 0], ["Zn", "1b", 0.5, 0.5, 0], ["Zn", "2g", 0, 0.5, 0.6275], ["Ga", "1c", 0.5, 0.5, 0.5], ["Ga", "1d", 0, 0, 0.5], ["Ga", "2g", 0, 0.5, 0.8529]], "relaxed_in": "r²SCAN", "starting_structure": "a calculated one from the Alexandria database"}, "values": {"filled_shells": {"La 5d": {"electrons_per_atom": 2.3, "centre_eV": -2.07, "lower_mark_eV": -6.6, "upper_mark_eV": -0.4}, "La 4f": {"electrons_per_atom": 0.2, "centre_eV": -1.32, "lower_mark_eV": -4.7, "upper_mark_eV": -0.2}, "Sc 3d": {"electrons_per_atom": 1.8, "centre_eV": -1.34, "lower_mark_eV": -5.1, "upper_mark_eV": -0.2}, "Zn 3d": {"electrons_per_atom": 9.9, "centre_eV": -7.41, "lower_mark_eV": -7.8, "upper_mark_eV": -7.0}, "Ga 4s": {"electrons_per_atom": 1.3, "centre_eV": -6.2, "lower_mark_eV": -8.7, "upper_mark_eV": -2.6}, "Ga 4p": {"electrons_per_atom": 2.7, "centre_eV": -2.2, "lower_mark_eV": -6.4, "upper_mark_eV": -0.5}}, "states_at_the_fermi_level_per_eV_per_atom": 0.32, "mean_states_per_eV_per_atom_in_ranges_from_the_fermi_level": {"−1.5 to 0 eV": 0.65, "−0.3 to 0 eV": 0.42, "0 to 0.3 eV": 0.24, "0 to 1.5 eV": 0.41}, "shares_at_the_fermi_level_percent": {"Ga 4p": 38, "La 5d": 27, "Sc 3d": 21, "La 4f": 4, "Ga 4s": 3, "Zn 3d": 1, "the rest": 6}, "states_at_the_fermi_level_per_eV_per_atom_of_its_element": {"La 5d": 0.43, "La 4f": 0.07, "Sc 3d": 0.69, "Zn 3d": 0.014, "Ga 4s": 0.023, "Ga 4p": 0.31}}, "ground_state": {"method": "r²SCAN", "program": "our DFT code", "energy_above_hull_meV_per_atom": 75, "magnetic_order": "none"}, "notes_on_the_results": {"notes": ["Within 1.5 eV of the Fermi level the density of states, per eV and atom and averaged over about 0.1 eV, is highest (0.92) at −0.70 eV. It stays above half of that from −1.68 to −0.18 eV, which reaches beyond those 1.5 eV. Within 1.5 eV of the Fermi level it is lowest (0.20) at +1.20 eV."]}, "run_times": {"this_property": ["Our DFT code, r²SCAN single point with density of states (10 atoms, 256 k-points, 1,350-point k-mesh for the density of states): 33 s on 16 vCPUs (AMD EPYC)."]}}